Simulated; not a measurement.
{"formula": "K3Ag3ZnF8", "space_group": "R-3m", "property": "spin–orbit splittings at the band edges", "method": {"name": "r²SCAN with spin–orbit coupling", "program": "dft", "known_error": "In our tests on 11 semiconductors with no atom heavier than tellurium, r²SCAN's split-off energies were typically 5% under the measured ones (in Carrier and Wei, arXiv:cond-mat/0403409), while its gaps are usually too narrow, and its spin splittings have had only one test against measurement (Sakano et al., arXiv:1205.3005)."}, "notes": ["The bands, and so the gap, were made self-consistent with spin–orbit coupling, with no atom moved.", "The crystal has an inversion, which with time reversal keeps every level twofold, so no band's spins are split.", "Coordinates of k are in the reciprocal axes of the conventional cell.", "The remaining notes are on the crystal's structure and ground state.", "r²SCAN puts Cu's and Ag's filled d levels too high, so such a compound's gap is typically 1 to 2 eV too narrow, and can close."], "values": {"r²SCAN_gap_without_the_coupling_eV": 2.42, "r²SCAN_gap_with_the_coupling_eV": 2.36, "valence_top_at": "zone-boundary point k = (0, 0, 1.5)", "conduction_bottom_at": "Γ", "valence_spin_splitting_meV": 0, "valence_spin_splitting_coefficient_α_eV_Å": 0, "conduction_spin_splitting_meV": 0, "conduction_spin_splitting_coefficient_α_eV_Å": 0}, "structure": {"cell": {"a": 7.011, "c": 17.941}, "sites": [["K", "9d", 0.5, 0, 0.5], ["Ag", "9e", 0.5, 0, 0], ["Zn", "3a", 0, 0, 0], ["F", "6c", 0, 0, 0.2552], ["F", "18h", 0.139, 0.861, 0.065]], "relaxed_in": "r²SCAN", "starting_structure": "a calculated one from the Alexandria database"}, "ground_state": {"method": "r²SCAN", "program": "dft", "energy_above_hull_meV_per_atom": 63, "magnetic_order": "none"}, "notes_on_the_results": {"notes": ["Without the coupling, neither edge is a threefold level that lies clear of the other bands, so no split-off energy is given.", "The remaining notes are on the crystal's structure and ground state.", "The crystal's relaxation began in space group C2/m with 15 atoms in the primitive cell, and ended within 0.03 Å of the higher symmetry of space group R-3m."]}, "run_times": {"this_property": ["r²SCAN+SOC single point with band energies (15 atoms, 50 k-points, with a search for the band edges over many further k-points): 16 s on 16 vCPUs (Intel Xeon)."]}}